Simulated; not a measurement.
{"formula": "CaZrBi", "space_group": "I4/mmm", "property": "Bader charges", "method": {"name": "r²SCAN+rVV10, with Bader's analysis of the density", "program": "our DFT code", "known_error": "In our tests on over 100 crystals, our DFT code's and VASP's mean charges of an element differed by 0.01 e in the median, and by about 0.3 e at most, in perchlorates, where our DFT code's match a calculation with all the electrons."}, "notes": ["A Bader charge is not an oxidation state: in a salt it's usually smaller, and in an alloy it also counts how the atoms share the space.", "Our own script averages the atoms' charges, and gives any maximum of the density on a bond between two like atoms of a non-metal or metalloid to those atoms.", "Electrons between the atoms, as in an electride, count as an atom's unless the density has a maximum there.", "The values leave out spin–orbit coupling."], "caution": "The crystal's structure or ground state is in some doubt; see the notes after the results.", "values": {"mean_charges_e": {"Ca": 1.34, "Zr": 0.52, "Bi": -1.86}, "mean_basin_volumes_Å3": {"Ca": 15.4, "Zr": 22.7, "Bi": 45.1}}, "structure": {"cell": {"a": 4.425, "c": 16.976}, "sites": [["Ca", "4e", 0, 0, 0.172], ["Zr", "4c", 0, 0.5, 0], ["Bi", "4e", 0, 0, 0.3685]], "relaxed_in": "r²SCAN+rVV10", "starting_structure": "a calculated one from the Open Quantum Materials Database"}, "ground_state": {"method": "r²SCAN+rVV10", "program": "our DFT code", "energy_above_hull_meV_per_atom": 61, "magnetic_order": "none"}, "notes_on_the_results": {"notes": ["The remaining notes are on the crystal's structure and ground state.", "Another structure of this formula, one from OQMD in space group P4/nmm, lies 52 meV per atom below the crystal."]}, "run_times": {"this_property": ["Our DFT code, r²SCAN+rVV10 single point with Bader charges (6 atoms, 512 k-points): 23 s on 4 vCPUs (Intel Xeon)."]}}